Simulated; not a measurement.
{"formula": "Al10Si2O19", "space_group": "Pm", "property": "orbital make-up of the electronic states", "method": {"name": "r²SCAN, with Löwdin's projections of the states", "program": "our DFT code", "known_error": "In our tests on 61 crystals, our DFT code and VASP agreed within 0.05 eV on a centre and 1 point on a share nine times in ten, but another choice of orbitals often changes a share by 10 to 60% of itself, and typically moves a centre by 0.1 eV, or by 0.3 for an early metal's d and 0.7 for a metal's p."}, "notes": ["Our DFT code projects the states on free atoms' orbitals, made orthogonal by Löwdin's method, and our own script averages over energy, so counts and shares are approximate.", "A shell's centre is the mean energy of the middle 80% of its filled states, over all its element's atoms, and its marks are the means around their 10% and 90% points. Its count includes its share of the bonds, so a formally empty shell has one too.", "What a shell has below the lowest energy that is counted, as in the 2s bands of N, O and F, is left out, so its count can be short.", "Energies are from the valence-band top, and states are counted down to −12 eV. A shell may have gaps between its marks, so its centre is a mean and needn't be a level. Weight in a distant band can pull a mark far out, and the centre too.", "The shares of the highest filled and the lowest empty state are means over any states that are degenerate with them. Those within 0.3 eV can differ, since a flatter band nearby can outweigh that state.", "The remaining notes are on the crystal's structure and ground state.", "The gap in r²SCAN is typically 20 to 30% too narrow, by our tests."], "caution": "Some of these results are doubtful; see the notes after them.", "structure": {"cell": {"a": 7.446, "b": 2.896, "c": 16.071, "beta": 90.77}, "sites": [["Al", "1a", 0, 0, 0], ["Al", "1a", 0.0021, 0, 0.4744], ["Al", "1a", 0.0975, 0, 0.2963], ["Al", "1a", 0.1961, 0, 0.7312], ["Al", "1a", 0.5888, 0, 0.0204], ["Al", "1a", 0.6997, 0, 0.3159], ["Al", "1b", 0.3169, 0.5, 0.8974], ["Al", "1b", 0.3697, 0.5, 0.4115], ["Al", "1b", 0.8456, 0.5, 0.1585], ["Al", "1b", 0.8623, 0.5, 0.6374], ["Si", "1a", 0.4932, 0, 0.5828], ["Si", "1a", 0.693, 0, 0.8464], ["O", "1a", 0.1811, 0, 0.9324], ["O", "1a", 0.2323, 0, 0.4566], ["O", "1a", 0.347, 0, 0.6514], ["O", "1a", 0.4783, 0, 0.858], ["O", "1a", 0.5186, 0, 0.3842], ["O", "1a", 0.6947, 0, 0.6243], ["O", "1a", 0.7127, 0, 0.1102], ["O", "1a", 0.78, 0, 0.9413], ["O", "1a", 0.9135, 0, 0.3719], ["O", "1a", 0.986, 0, 0.6801], ["O", "1a", 0.9796, 0, 0.2033], ["O", "1b", 0.213, 0.5, 0.7909], ["O", "1b", 0.2241, 0.5, 0.3146], ["O", "1b", 0.469, 0.5, 0.9965], ["O", "1b", 0.4888, 0.5, 0.5296], ["O", "1b", 0.6991, 0.5, 0.2562], ["O", "1b", 0.7496, 0.5, 0.8023], ["O", "1b", 0.9376, 0.5, 0.5295], ["O", "1b", 0.9916, 0.5, 0.0575]], "relaxed_in": "r²SCAN", "starting_structure": "a calculated one from the Materials Project"}, "values": {"filled_shells": {"Al 3p": {"electrons_per_atom": 0.7, "centre_eV": -3.94, "lower_mark_eV": -6.0, "upper_mark_eV": -1.9}, "Si 3p": {"electrons_per_atom": 0.9, "centre_eV": -5.83, "lower_mark_eV": -7.6, "upper_mark_eV": -2.9}, "O 2p": {"electrons_per_atom": 5.2, "centre_eV": -3.14, "lower_mark_eV": -6.1, "upper_mark_eV": -0.9}}, "shares_within_0.3_eV_of_the_valence_band_top_percent": {"O 2p": 97, "Al 3p": 1, "the rest": 2}, "shares_within_0.3_eV_of_the_conduction_band_bottom_percent": {"Si 3p": 12, "Al 3p": 8, "O 2p": 5, "the rest": 74}, "shares_of_the_highest_filled_state_percent": {"O 2p": 97, "Al 3p": 2, "the rest": 2}, "shares_of_the_lowest_empty_state_percent": {"Si 3p": 10, "Al 3p": 4, "O 2p": 3, "the rest": 84}}, "ground_state": {"method": "r²SCAN", "program": "our DFT code", "energy_above_hull_meV_per_atom": 75, "magnetic_order": "none"}, "notes_on_the_results": {"notes": ["The rest of the states lies in shells that aren't named, such as most elements' outer s, or in no orbital, as between the atoms. At the conduction-band bottom it is so large that the named shells are a poor description.", "The remaining notes are on the crystal's structure and ground state.", "Learned potentials relaxed some other structures of this formula and put them higher, and DFT didn't calculate them, so one may still be lower."]}, "run_times": {"this_property": ["Our DFT code, r²SCAN single point with density of states (31 atoms, 108 k-points, 608-point k-mesh for the density of states): 78 s on 16 vCPUs (AMD EPYC)."]}}